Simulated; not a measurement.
{"formula": "MgZrAg2", "space_group": "P4/mmm", "property": "optical response and colour of a metal", "method": {"name": "r²SCAN", "program": "dft", "known_error": "In our tests on 21 metals, its reflectance near 633 nm missed the measured one by 4 percentage points in the median, but by 19 to 28 in copper, TiN and AuAl₂, and in an earlier test by 38 in VN."}, "notes": ["The spectrum is that of independent particles, without local fields or spin–orbit coupling. The free electrons' damping isn't calculated, but taken as 0.1 eV. The transitions between bands are smeared by 0.1 eV, and their lifetimes, which would smooth peaks and dips, are left out.", "A reflectance is a flat surface's at normal incidence, and the colour is that of its mirror reflection in daylight. They and ε are means over polarisations. The film is free-standing and has that mean ε, and the sunlight is AM1.5G. The sphere is far smaller than the wavelength, and a value for a range is a mean over photon energy. The dip is the lowest clear local minimum from 390 to 750 nm, and its place is only rough.", "r²SCAN puts the filled d bands of Ag too high, so any transitions from them begin too low, in a true metal by some tenths of an eV. These are the figures of the magnetic order that is given, and can change much with that order. The plasma energy and colour can be far off if the moments are false.", "The lowest plasmon is taken as the first energy at which ε₁ rises through zero with an ε₂ under 2, or under 5 if that zero is sharp. The strongest peak of energy loss can lie far higher. Over 8 eV ε₁ often grazes zero, so the plasmon can be many eV wide, and another zero could have counted. Its energy hasn't been tested against measurement.", "The remaining notes are on the crystal's structure and ground state.", "r²SCAN can give a metal moments that are too large, or that the real one lacks, and can choose the wrong order."], "caution": "The crystal's structure or ground state is in some doubt; see the notes after the results.", "structure": {"cell": {"a": 3.19, "c": 7.482}, "sites": [["Mg", "1a", 0, 0, 0], ["Zr", "1b", 0, 0, 0.5], ["Ag", "2h", 0.5, 0.5, 0.2333]], "relaxed_in": "r²SCAN", "starting_structure": "a calculated one from the Alexandria database"}, "values": {"unscreened_plasma_energy_of_free_electrons_eV": 6.01, "least_unscreened_plasma_energy_over_polarisations_eV": 5.21, "polarisation_of_plasmon_and_onset": "across c", "lowest_plasmon_eV": 11.35, "interband_onset_eV": null, "reflectance_percent": {"450 nm": 43, "550 nm": 41, "633 nm": 52, "650 nm": 56}, "permittivity_at_633_nm": {"ε1": -3.9, "ε2": 7.7}, "dip_in_reflectance": {"wavelength_nm": 530, "reflectance_percent": 40}, "interband_ε2": {"0.5 eV": 44, "0.75 eV": 39, "1 eV": 30, "1.25 eV": 16, "1.5 eV": 9.2, "2 eV": 7.5, "3 eV": 9.3, "5 eV": 5.6}, "plasmonic_quality_−ε1/ε2_at_633_nm": 0.5, "colour_CIELAB": {"L*": 72, "a*": 7, "b*": 1, "C*": 7}, "sunlight_absorbed_by_an_opaque_piece_percent": 35, "daylight_through_a_10_nm_film_percent": 44, "width_of_hyperbolic_range_eV": 0.0, "absorption_of_a_small_sphere_in_water_um2_per_um3": {"400 to 700 nm": 25, "700 to 1350 nm": 5.2}, "mean_interband_ε2_from_800_to_2500_nm": 27}, "ground_state": {"method": "r²SCAN", "program": "dft", "energy_above_hull_meV_per_atom": 61, "magnetic_order": "ferromagnetic", "kind_of_order_is_decided_in_this_method": false}, "notes_on_the_results": {"notes": ["The free electrons' plasma energy is 6.01 eV (6.4 across c and 5.2 along c). The plasmon is given for light polarised across c, where the crystal conducts best. That polarisation's ε₁ first rises through zero at 2.27 eV, but with an ε₂ of 9.8 that is too damped to count as a plasmon. The lowest zero that is sharp, or has little loss, is the plasmon at 11.35 eV.", "Up to 8 eV, the mean ε₂ of the transitions between bands has a local peak of 11 at 3.7 eV. For light polarised across c, the ε₂ of the transitions between bands is already over 1 at 0.3 eV, the lowest energy that is looked at, so no onset is given. A clear window, in which it stays under 1 just above the plasmon, is looked for only where the plasmon lies under 5 eV.", "At 633 nm, depending on the polarisation, it reflects 50% across c and 56% along c, a contrast of 5 points by the unrounded values.", "Between 0.5 and 5 eV, a small sphere of it in water absorbs with its most prominent peak at 1.99 eV, where its cross-section for each volume is 28 μm² per μm³ and ε is −4.1 + 6.2i for the polarisation that absorbs most. By 5 eV that cross-section has risen further, to 92. The sphere's plasmon needs ε₁ near −3.5 and a small ε₂.", "From 2.50 eV to 3.81 eV, ε₁ is negative for one polarisation and positive for another, and that is the widest of several such stretches. But to count as hyperbolic it has to be larger in size than ε₂ in both, and no such range is 0.05 eV wide. Within that stretch it comes nearest at 2.80 eV, where ε is −2.2 + 11i across c and 2.7 + 6.8i along c.", "The remaining notes are on the crystal's structure and ground state.", "The crystal's relaxation began in space group Pmmm with 4 atoms in the primitive cell, and ended within 0.03 Å of the higher symmetry of space group P4/mmm.", "Another structure of this formula, one built by analogy with a form of MgZrAu₂, in space group Fm-3m, lies 24 meV per atom below the crystal.", "The magnetic order is undecided, since the lowest states are too close to rank with confidence."]}, "run_times": {"this_property": ["r²SCAN single point with independent-particle optics (4 atoms, 2,880 k-points, 28 empty bands, k·p interpolation between the k-points, spin-polarised): 5.0 min on 16 vCPUs (Intel Xeon)."]}}